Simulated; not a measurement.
{"fragment": "AlCl2", "formula": "AlCl2", "face": "Rh(211)", "about": "Part of a network of reactions for the thermal atomic layer deposition of Rh on itself. The slab was cut from the crystal at rev-vdW-DF2's lattice (a = 3.811 Å), and is 8.4 Å thick, with its lowest 50% of atoms held. It has (111) terraces three atoms wide, between (100) steps. In rev-vdW-DF2's tests of this slab with Cl, CO and an adatom, a finer k-mesh than the energies' moved an energy of adsorption by up to 0.02 eV (1.3%), a wider cell (where the site was the same) by 0.006 eV (0.4%), and more held layers by 0.03 eV (1.7%), where the percentages are of those energies' mean size. The clean slab has no moment in rev-vdW-DF2, but r²SCAN+rVV10 has a magnetic state that is 2 meV an atom lower, which isn't used.", "method": "Plane-wave PAW DFT. rev-vdW-DF2 made the structures and vibrations, from starts that learned potentials proposed, and r²SCAN+rVV10, optB88-vdW and RPBE are single points on those structures. optB88-vdW is close kin to rev-vdW-DF2, so their agreement shows little, and RPBE has no dispersion, so it binds large fragments too weakly. A star marks what is adsorbed. Each fragment is alone in its cell on a clean face, where a film that grows is crowded and rough. Energies are electronic, with no zero-point energy unless they say so. The slab is Rh72, with its lowest 36 atoms held, in a cell of 1.07 nm² by 25 Å, with a dipole correction. Its k-mesh is 2×2 shifted for structures and 3×3 for energies, which are extrapolated from a Gaussian smearing of 0.2 eV. Each energy had a search for lower electronic states. rev-vdW-DF2's also tested for a magnet, and the other methods have spin only where it found one. Free molecules and solids were relaxed in rev-vdW-DF2 too, in cells and meshes of their own, and each method has one cutoff for them and the slab. Atoms count as bonded within 1.22 times the sum of their covalent radii plus 0.1 Å, and hollows of different stacking aren't told apart. Wavenumbers are with the slab held still, so by the reduced mass the stretch of a bond to one of its atoms is too low, by up to about half where that atom is much the lighter.", "search": "The learned potential PET-MAD relaxed 112 starts, which were made by docking it at random sites. It then tried 64 changes to the lowest. Another learned potential relaxed 144 more starts. DFT relaxed 5 of the proposed structures.", "known_errors": ["Against 9 binding energies of H, O and small molecules on Ru, Rh and Ir, derived from measurements, the mean absolute error was 0.33 eV (29% of the mean size) in rev-vdW-DF2, 0.49 (43%) in r²SCAN+rVV10, 0.33 (29%) in optB88-vdW and 0.29 (25%) in RPBE. In rev-vdW-DF2, all of them were too strong. RPBE's error is mostly that of NH₃ and two alkanes, which it binds too weakly or not at all. In rev-vdW-DF2, 7 differences between them of over 0.2 eV (0.61 on average) were 25% off, and 100% had the right sign. So rev-vdW-DF2 missed our pass mark (0.2 eV and 25%, with differences under 50% off and 85% right in sign). Trends between faces are barely tested. No measured case had a halogen, a precursor or a large ligand, or was on Mo or a compound.", "In all 26 whole reactions that were checked against tabulated enthalpies (of metal halides, carbonyls and RuO₄), all four methods put the way from the gaseous precursor to the film too far uphill, by a mean 1.6 to 1.9 eV a molecule (47% to 57% of the mean size). Their spread doesn't show this error, and how it's shared among the steps is unknown.", "A random 75 early fragments were searched again, about three times as hard and from another seed. In rev-vdW-DF2 that found a state over 0.1 eV lower (3% of a mean formation energy) in 6 of them, by at most 0.8 eV. The larger ones among them had had about 50 to 65 starts on PET-MAD, where later ones have 112."], "first_starts_that_became_something_else_on_PET-MAD": {"AlCl* + Cl*": 8}, "formation_energy_eV": {"reaction": "Al(solid) + 2 HCl(g) → AlCl2* + H2(g)", "rev-vdW-DF2": -4.87, "r²SCAN+rVV10": -5.37, "optB88-vdW": -4.98, "RPBE": -3.78, "range": "1.59 eV, 33% of their mean size (0.50 eV without RPBE)", "signs": "agree"}, "in_rev-vdW-DF2": {"bonded": "Al to 5 Rh; Cl to 1 Rh; Cl to 2 Rh", "bonds_to_the_slab_Å": {"Al1–Rh(s)": [2.49, 2.49, 2.59, 2.6, 2.73], "Cl2–Rh(s)": [2.74], "Cl3–Rh(s)": [2.51, 2.51]}, "own_bonds_Å": {"Al1–Cl2": 2.18, "Al1–Cl3": 2.4}, "bader_charge_e": 0.78, "bader_charges_e": {"Al1": 2.07, "Cl2": -0.72, "Cl3": -0.58}, "work_function_eV": {"clean": 5.15, "with_it": 5.24}, "d_band_centre_of_the_bonded_atoms_when_clean_eV": -1.76, "largest_move_of_a_slab_atom_Å": 0.1, "wavenumbers_cm-1": "57 61 99 104 166 185 199 313 455", "poses_and_their_eV_above_it_on_the_structures_mesh": [["Al to 5 Rh; Cl to 1 Rh; Cl to 2 Rh", 0.0], ["Al to 5 Rh; Cl to 1 Rh (×2)", 0.05], ["Al to 4 Rh; Cl to 2 Rh", 0.18]], "structure_Å": "Al1 0.00 0.00 0.68; Cl2 1.08 1.33 2.02; Cl3 -1.21 -1.48 2.12; Rh(s) -0.96 1.00 -1.39; Rh(s) 1.17 -0.74 -1.39; Rh(s) 1.51 1.85 -0.63; Rh(s) -0.25 -2.50 0.05; Rh(s) -2.40 -0.74 0.05"}, "doubts": ["Some of these results are doubtful; see the notes after them."], "notes_on_the_results": {"doubts": ["In DFT 1 of its 5 starts didn't stay whole, and the lowest of those became AlCl* + Cl*, so this minimum may be a high and short-lived one, whose energy is no guide to how strongly the face binds it."]}, "run_times": ["a search for a fragment's poses with the learned potential PET-MAD (75 atoms): 400 s on 16 vCPUs (AMD EPYC).", "relaxations with a learned potential, and not DFT (75 atoms): 14 s on one shared H100.", "rev-vdW-DF2 relaxation of a slab, 6 runs (72 to 75 atoms): 34 to 134 s each on 16 vCPUs (AMD EPYC, Intel Xeon).", "rev-vdW-DF2 single point on a slab, with a search for lower electronic states, 4 runs (72 to 75 atoms): 25 to 446 s each on 16 vCPUs (AMD EPYC).", "r²SCAN+rVV10 single point on a slab, with a search for lower electronic states, 2 runs (72 to 75 atoms): 122 to 157 s each on 16 vCPUs (AMD EPYC).", "optB88-vdW single point on a slab, with a search for lower electronic states, 2 runs (72 to 75 atoms): 38 to 190 s each on 16 vCPUs (AMD EPYC, Intel Xeon).", "RPBE single point on a slab, with a search for lower electronic states, 2 runs (72 to 75 atoms): 29 to 41 s each on 16 vCPUs (AMD EPYC).", "rev-vdW-DF2 force constants of an adsorbate by finite differences in the DFT code (75 atoms): 353 s on 16 vCPUs (AMD EPYC)."]}